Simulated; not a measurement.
{"formula": "RbOH·H2O", "space_group": "Cmc2_1", "property": "point defect", "of": {"defect": "K on Rb's site"}, "method": {"name": "HSE06 supercell at one k-point, with the atoms held where r²SCAN left them after a search in PBEsol, and corrected for its size", "program": "VASP 6.6.1, with our DFT code for the band gap and the permittivities, and pydefect 0.10.1 for the correction"}, "notes": ["Charges from +2 to −2 were calculated, in a supercell of 72 atoms whose images lie 10.3 Å apart. There, at one mean-value k-point, away from Γ, VASP relaxed 16 defect structures with PBEsol, and then, with r²SCAN, the best at each charge that the defect held. A relaxation stops, often at its first step in the second functional, once it is predicted to gain under 4 meV more in the first or 8 meV in the second, and that gain is counted. One that runs out of steps may have up to 50 meV left. The size correction (after Kumagai and Oba) uses a static permittivity of 5.1 to 8.0 by axis.", "An electron that might trap itself beside it wasn't sought. Only the nearest neighbours are listed, so longer bonds may be left out.", "The remaining notes are on the crystal's structure and ground state.", "The gap in r²SCAN is typically 20 to 30% too narrow, by our tests."], "caution": "Some of these results are doubtful; see the notes after them.", "structure": {"cell": {"a": 4.225, "b": 10.909, "c": 5.973}, "sites": [["Rb", "4a", 0, 0.1526, 0], ["O", "4a", 0, 0.1592, 0.4905], ["O", "4a", 0, 0.4666, 0.1015], ["H", "4a", 0, 0.4892, 0.2582], ["H", "8b", 0.1914, 0.1088, 0.5355]], "relaxed_in": "r²SCAN", "starting_structure": "a calculated one from the Materials Project"}, "values": {"host_band_gap_eV": 6.14, "stable_charges": null, "transition_levels": [{"charges": "+1/0", "above_valence_band_eV": null, "below_conduction_band_eV": null}]}, "ground_state": {"method": "r²SCAN", "program": "our DFT code", "energy_above_hull_meV_per_atom": 0, "magnetic_order": "none"}, "notes_on_the_results": {"notes": ["VASP then ran HSE06 on two of the defect's structures and on the perfect cell, with the atoms held. Those are the states that were stable in r²SCAN or might become so, and the hybrid hasn't tested any other charge. The valence-band top is the perfect cell's highest level, moved by r²SCAN's step from its k-point to the true top, and the gap of 6.1 eV is HSE06's by our DFT code.", "The study in r²SCAN has these doubts. A hole traps itself beside it by 1.75 eV, and in the perfect crystal by 1.61 eV, so the defect hardly binds it, and the energy and levels at a charge of +1 aren't counted. The hybrid ran only on its structures, so a level beside a charge of +1 isn't settled here either.", "As the Fermi level rises through the gap, the defect's charge seems to go from +1 to 0. (+1/0) isn't settled, and came out 0.86 eV above the valence-band top and 5.27 eV below the conduction-band bottom. No negative state was found to be stable in the gap.", "Counting from the valence-band top, the study from r²SCAN's energies, in the same gap, has (+1/0) at 1.75 eV. That study's energy at a charge of +1 isn't plain r²SCAN's, whose self-interaction tends to spread a carrier. The trapped hole's energy is taken from its orbital, as calculated in the same structure without that carrier. Not all of that study's levels are settled.", "At a charge of 0, it has 10 O at 2.83 to 3.47 Å and 12 H at 2.88 to 3.29 Å, where Rb had 12 H at 2.92 to 3.33 Å and 10 O at 2.93 to 3.48 Å. At a charge of +1, with one unpaired electron and 96% of the atoms' spin on one O, it has 10 O at 2.74 to 3.54 Å and 12 H at 2.78 to 3.22 Å, where Rb had 12 H at 2.92 to 3.33 Å and 10 O at 2.93 to 3.48 Å.", "At a charge of +1, HSE06 leaves a force of 1.0 eV/Å, net of any in the perfect cell, on an atom, so that state might gain up to some tenths of an eV by relaxing. With self-interaction taken out, the study in r²SCAN traps a hole 1.75 eV from the valence-band top, at a charge of +1. Methods can differ by half an eV or more on such a carrier, even on one structure.", "HSE06 often makes so wide a gap too narrow, by a few tenths of an eV or, in the widest, by over 2 eV, so levels may lie further from one edge or both than is given, and one just inside the true gap may be missed.", "Another form of this crystal is 1 meV per atom lower, so this one may be unstable to a distortion that this supercell can't hold."], "on_the_method": {"known_error": "This sort of defect wasn't checked systematically, but donors' levels deeper than 0.1 eV were 0.3 eV from measured ones on average, and anion vacancies' 0.5 eV."}}, "run_times": {"this_property": ["Our DFT code, r²SCAN single point (12 atoms, 80 k-points): 7 s on 4 vCPUs (Intel Xeon).", "Our DFT code, HSE06 single point with band energies (12 atoms, 48 k-points, bands at 1 k-point): 20 s on 16 vCPUs (Intel Xeon).", "Our DFT code, r²SCAN single point with band energies (12 atoms, 144 k-points, bands at 4 k-points): 13 s on 4 vCPUs (Intel Xeon).", "Our DFT code, r²SCAN DFPT Γ-point phonons, permittivity and Born charges with their ground state (12 atoms, 80 k-points, further k-points of its own for the field's response): 17 s on 16 vCPUs (AMD EPYC).", "pydefect, finite-size charge corrections, 23 runs: 1 to 5 s each on 4 vCPUs, summing to 63 s.", "Its runs, timed or not, include those on the perfect crystal, and the semilocal search for the defect's structures."]}}